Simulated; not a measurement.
{"formula": "Ta6VMo", "space_group": "I4/mmm", "property": "relaxed structure and formation energy", "method": {"name": "r²SCAN", "program": "dft", "known_error": "On magnetic metals in our tests, it missed measured formation enthalpies by 0.08 eV per atom and volumes by 2% on average. Its competing phases and elements may have used any of our builds. Put on one zero, their energies agreed within 0.13 meV per atom in nine of ten, but about one magnetic run in fifty ended in another state."}, "notes": ["A learned potential took the relaxation's first steps, and DFT finished it. No distortion of lower symmetry was looked for, except any that an order of spins or orbitals brings, so the crystal may be unstable against one.", "The values with spin–orbit coupling rest on a further run, with no atom moved and the spins started along c. All the others leave it out.", "The hull is built from a list of measured and predicted phases of these elements, in the same method. Most of those were relaxed by a learned potential and then loosely by DFT, which in a few left the potential's cell as it was.", "In our tests the cohesive energies of 22 transition metals missed by 0.4 eV per atom on average, and a compound carries its elements' errors in proportion.", "The states at the Fermi level are averaged over about 0.1 eV.", "A label such as Ta1 counts that element's sites, in the structure's order.", "The formation energy is relative to bcc Ta, bcc V and bcc Mo.", "Our list of phases has no other structure of this formula, so none was compared.", "r²SCAN can give a metal moments that are too large, or that the real one lacks, and can choose the wrong order."], "values": {"formation_energy_eV_per_atom": -0.055, "energy_above_hull_meV_per_atom": 36, "cohesive_energy_eV_per_atom": 7.31, "band_gap_eV": 0.0, "states_at_fermi_level_per_eV_per_atom": 0.93, "unenhanced_sommerfeld_coefficient_mJ_per_K2_per_mol_of_atoms": 2.2, "density_g_per_cm3": 14.82, "volume_Å3_per_atom": 17.26, "magnetic_order": "antiferromagnetic", "kind_of_order_is_decided_in_this_method": true, "net_moment_μB_per_formula_unit": 0.0, "formation_energy_with_spin_orbit_eV_per_atom": -0.06, "band_gap_with_spin_orbit_eV": 0.0, "states_at_fermi_level_with_spin_orbit_per_eV_per_atom": 0.96, "dimensions_of_bonding": 3, "is_polar": false, "nearest_neighbours_Å": {"Ta–Mo": 2.78, "Ta–V": 2.78, "Ta–Ta": 2.85}, "neighbours": {"Ta1": "12 Ta (4 at 2.85, 4 at 2.87 and 4 at 3.24 Å), 1 V at 3.27 Å and 1 Mo at 3.31 Å", "Ta2": "2 V at 2.78 Å, 2 Mo at 2.78 Å and 10 Ta at 2.85 to 3.43 Å", "V": "10 Ta (8 at 2.78 and 2 at 3.27 Å) and 4 Mo at 3.24 Å", "Mo": "10 Ta (8 at 2.78 and 2 at 3.31 Å) and 4 V at 3.24 Å"}, "lowest_mixture_of_other_formulas": [{"formula": "Ta5Mo2", "space_group": "C2/m", "share_of_atoms": 0.438, "formation_energy_eV_per_atom": -0.141, "structure_is_from": "Alexandria"}, {"formula": "Ta", "space_group": "P-42_1m", "share_of_atoms": 0.375, "formation_energy_eV_per_atom": -0.01, "lies_below_the_elements_reference": true, "structure_is_from": "the Materials Project"}, {"formula": "TaV2", "space_group": "P6_3/mmc", "share_of_atoms": 0.188, "formation_energy_eV_per_atom": -0.136, "structure_is_by_analogy": true}], "energy_above_that_mixture_meV_per_atom": 36}, "structure": {"cell": {"a": 4.583, "c": 13.151}, "sites": [["Ta", "4e", 0, 0, 0.2485], ["Ta", "8g", 0, 0.5, 0.1198], ["V", "2a", 0, 0, 0], ["Mo", "2b", 0, 0, 0.5]], "relaxed_in": "r²SCAN", "before_relaxation": {"source": "a calculated one from the Alexandria database", "space_group": "I4/mmm", "cell": {"a": 4.584, "c": 13.237}, "sites": [["Ta", "4e", 0, 0, 0.2474], ["Ta", "8g", 0, 0.5, 0.1191], ["V", "2a", 0, 0, 0], ["Mo", "2b", 0, 0, 0.5]]}}, "notes_on_the_results": {"notes": ["The TaV₂ in the mixture lies 15 meV per atom below a measured form, which is in space group Fd-3m (COD 1527465)."]}, "run_times": {"relaxation_and_ground_state": ["The learned potential PET-OMat, first guess at the structure, which DFT may not use (8 atoms): 10 s on 4 vCPUs (AMD EPYC).", "r²SCAN single point, 7 runs: from 8 s (8 atoms, 243 k-points, light settings) to 40 s (8 atoms, 800 k-points, spin-polarised) on 4 vCPUs (AMD EPYC), summing to 1.9 min.", "r²SCAN single point, 4 runs (16 atoms, spin-polarised): from 11 s (128 k-points, light settings) to 45 s (392 k-points) on 16 vCPUs (AMD EPYC), summing to 84 s.", "r²SCAN relaxation, 4 runs (spin-polarised): from 11 s (8 atoms, 256 k-points, 5 steps) to 56 s (16 atoms, 392 k-points, 4 steps) on 16 vCPUs, summing to 2.1 min.", "r²SCAN single point with band energies (16 atoms, 392 k-points, bands at 234 k-points, spin-polarised): 79 s on 16 vCPUs (AMD EPYC).", "r²SCAN single point with density of states (16 atoms, 100 k-points, 800-point k-mesh for the density of states, spin-polarised): 48 s on 16 vCPUs (AMD EPYC).", "r²SCAN+SOC single point with density of states (16 atoms, 100 k-points, 800-point k-mesh for the density of states): 2.6 min on 16 vCPUs (AMD EPYC).", "Together these used 2.3 vCPU-hours."]}}